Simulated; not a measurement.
{"formula": "Ti4Rh3Ir", "space_group": "P4/mmm", "property": "Mössbauer parameters", "of": {"nucleus": "193Ir"}, "method": {"name": "r²SCAN", "program": "dft", "known_error": "These runs use's own PAW data, which differ from the ground state's."}, "notes": ["Spin–orbit coupling is left out, which can move the gradients at and beside Ir. In our tests it moved some heavy elements' by next to nothing, and Bi's in Bi₂Se₃ by over half."], "caution": "Some of these results are doubtful; see the notes after them.", "values": {"sites": {"Ir": {"isomer_shift_mm_per_s": 1.37, "quadrupole_splitting_mm_per_s": 0.04}}}, "structure": {"cell": {"a": 2.939, "c": 13.658}, "sites": [["Ti", "2g", 0, 0, 0.1246], ["Ti", "2g", 0, 0, 0.3741], ["Rh", "1c", 0.5, 0.5, 0], ["Rh", "2h", 0.5, 0.5, 0.2479], ["Ir", "1d", 0.5, 0.5, 0.5]], "relaxed_in": "r²SCAN", "starting_structure": "a calculated one from the Alexandria database"}, "ground_state": {"method": "r²SCAN", "program": "dft", "energy_above_hull_meV_per_atom": 27, "magnetic_order": "none"}, "notes_on_the_results": {"notes": ["The parameters are for atoms at rest. Velocities are for the γ ray of 73 keV. The splitting has the sign of eQVzz, for the ground level's tabulated quadrupole moment Q of +751 mb (Stone, IAEA, INDC(NDS)-0833, 2021).", "At Ir, a coarser mesh of k-points changes the quadrupole splitting by 0.02 mm/s.", "So its gradient, in 10²¹ V/m², isn't given as a value: Vzz = +0.24 along c and η = 0.", "By Löwdin's projections in the DFT code, Ir's d orbitals hold 7.98 electrons, and dxy + dx²−y² − (dxz + dyz)/2 − dz² is −0.08, with z along the axis of Vzz. These counts move charge from anions to cations, so they compare only between sites with like neighbours, and to about 0.03 electron. A positive imbalance makes Vzz more positive, but uneven p orbitals, which aren't counted, often outweigh it.", "The isomer shift is against Ir metal, from the density at the nucleus by a straight line that is fitted to the measured shifts of 7 sites. So few sites make the known error itself unsure, and five of them are complex ions, which we calculated in salts of our own choice."]}, "run_times": {"this_property": ["r²SCAN single point with electric field gradients (8 atoms, 3,200 k-points): 1.9 min on 4 vCPUs (Intel Xeon).", "r²SCAN single point with electric field gradients on a coarser k-mesh as a check (8 atoms, 1,536 k-points): 59 s on 4 vCPUs (Intel Xeon).", "r²SCAN single point (8 atoms, 864 k-points): 24 s on 4 vCPUs (AMD EPYC).", "Together these used 13 vCPU-minutes."]}}